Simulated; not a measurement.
{"title": "Diffusion of Na through Ni₂Si, by Ni vacancies", "series": ["Guests in Ni₂Si, on the Ni site", "Na in silicides, on a metal's site"], "method": "Plane-wave PAW DFT in our DFT code, in a neutral periodic cell of the ideal crystal, of fixed size, at 0 K, with no zero-point energy or spin–orbit coupling. The learned potential PET-OMat-S 1.0 proposed starting structures, and gives none of the values. r²SCAN relaxed them with quicker settings: a 2×2×2 k-mesh, a smearing of 0.2 eV, coarser grids, larger cores for a host's late metals, and plane waves that fade out around 390 eV. r²SCAN's energies are single points at those structures, on a 7×7×6 mesh (interpolated from a coarser one) with that cutoff at 510 eV and a search for lower electronic and magnetic states, and are extrapolated from a smearing of 0.1 eV to none. PBEsol, RPBE and optB86b-vdW gave single points on the coarse mesh, with spin only where r²SCAN has moments and with those structures stretched to each one's own lattice, and take r²SCAN's correction for the mesh.", "search": "The potential found 49 forms and tried 128 paths between them. r²SCAN then made 35 relaxations, screened the saddles that could matter by single points, and made 21 climbing-image elastic bands, from bent starts. No saddle's vibrations were calculated. The search allows one vacancy, within 4.6 Å of the guest, and at most one host atom on a wrong site, so it leaves out clusters of vacancies. This is diffusion through the perfect lattice, while in a real film grain boundaries are often much faster.", "definitions": "The migration barrier is the highest saddle of the lowest path found on which the guest can travel without end, over the defect's lowest form. The pair has to travel as a whole, so the vacancy must also get round the guest, or leave it and come back. A binding energy is positive where the two attract. The activation energies are the highest saddle over the lone guest on its site, with and without the cost of making the vacancy, and hold at low temperature while few guests are paired. But where a vacancy costs less than the binding energy, most guests on these sites are paired in equilibrium, so the one with equilibrium vacancies counts from the pair, and equals the migration barrier. Clusters aren't allowed for. A guest that prefers another sort of site has to pay that difference too. A removed host atom goes to a reservoir at either of two limits. Each is where the host meets that pure element (face-centred cubic Ni; diamond-cubic Si) or, if that comes first, where the other element's vacancies cost nothing. Each method has its own limits, which are named as in r²SCAN. These are outer bounds, which ignore antisites, the host's other compounds and any that the guest would form. A relaxation volume is by how much the defect would swell the crystal at a fixed shape (which the bulk modulus also assumes), and directions are on the conventional cell's three axes.", "known_errors": "Against measurements, the main method's activation energies with equilibrium vacancies, taken at a pure element's chemical potential or midway between the two and not at these records' narrower limits, were 51% off on average (2.25 eV, and at worst 101% too high, for Mo in MoSi₂) for 10 cases in TiC, ZrC, NbC, NiAl, MoSi₂, TiSi₂, CoSi₂ and TiN, and 9 were too high. That misses our mark for the values. The other functionals erred alike. The cell's size and the search's limits explain a part. The rest, which wasn't tested, is probably that real samples are off stoichiometry, and diffuse by clusters of defects or along boundaries. So diffusion in a real film may be many decades faster. The barrier wasn't checked apart from the other terms. In tests, a final mesh 1.6 times as dense moved 9 barriers by 0.01 eV on average (0.4% of their size, and 0.03 eV at most), and 21 vacancies' formation energies by 0.03 eV on average (1.4% of their size, and 0.13 eV at most). Cells of twice the size moved 14 barriers by 0.09 eV on average (3.0% of their size, and 0.39 eV at most), and 12 vacancies' formation energies by 0.07 eV on average (2.3% of their size, and 0.29 eV at most). VASP in our DFT code's place moved 7 barriers by 0.01 eV on average (0.3% of their size, and 0.02 eV at most), and 4 vacancies' formation energies by 0.01 eV on average (0.3% of their size, and 0.02 eV at most). The search can miss a lower path or form. Of 53 routes that a test searched again, twice as hard and with other potentials, 4 ended with a saddle or a resting form over 0.1 eV lower, and 2 with one that much higher, by up to 23% of the barrier. Binding energies are less sure in proportion. The denser mesh moved 7 of them by 0.03 eV on average (9% of their size, and 0.06 eV at most), and the larger cells moved 10 by 0.04 eV (10%, and 0.14 eV at most).", "host": {"name": "Ni₂Si", "structure": "Co₂Si type", "space_group": "Pnma (62)", "r²SCAN lattice constants, Å": [4.93, 3.698, 7.01], "r²SCAN bulk modulus, GPa": 219, "supercell": "96 sites, at least 10.19 Å from their images", "formation energy, eV per atom": {"r²SCAN": -0.53, "PBEsol": -0.62, "RPBE": -0.51, "optB86b-vdW": -0.54}, "r²SCAN mean Bader charges, e": {"Ni": -0.28, "Si": 0.56}, "r²SCAN chemical potentials, in eV from the pure elements'": {"Ni-rich": {"Ni": 0.0, "Si": -1.58}, "Si-rich": {"Ni": -0.79, "Si": 0.0}}}, "values": {"migration barrier, eV": {"r²SCAN": 1.55, "PBEsol": 1.58, "RPBE": 1.33, "optB86b-vdW": 1.43}, "vacancy's formation energy, eV": {"against pure Ni": {"r²SCAN": 1.15, "PBEsol": 1.26, "RPBE": 1.13, "optB86b-vdW": 1.16}, "Ni-rich": {"r²SCAN": 1.15, "PBEsol": 1.26, "RPBE": 1.13, "optB86b-vdW": 1.16}, "Si-rich": {"r²SCAN": 0.36, "PBEsol": 0.32, "RPBE": 0.36, "optB86b-vdW": 0.36}}, "activation energy with equilibrium vacancies, eV": {"Ni-rich": {"r²SCAN": 2.38, "PBEsol": 2.52, "RPBE": 2.18, "optB86b-vdW": 2.31}, "Si-rich": {"r²SCAN": 1.59, "PBEsol": 1.58, "RPBE": 1.41, "optB86b-vdW": 1.5}}, "binding energy of the lowest pair, eV": {"r²SCAN": 0.33, "PBEsol": 0.32, "RPBE": 0.29, "optB86b-vdW": 0.29}, "activation energy at a fixed concentration of vacancies, eV": {"r²SCAN": 1.22, "PBEsol": 1.26, "RPBE": 1.04, "optB86b-vdW": 1.14}, "the path's highest hop that moves the guest": {"in which": "the guest moves 2.24 Å", "its top over the lowest pair, eV": {"r²SCAN": 1.16, "PBEsol": 1.07, "RPBE": 1.1, "optB86b-vdW": 1.16}}, "directions": "That barrier is for travel along [1 0 0] or any equivalent. A vacancy that goes further than 4.6 Å from the guest wasn't tried, and might open more directions at that barrier.", "migration barrier within the (0 0 1) plane or any equivalent (an upper bound), eV": {"r²SCAN": 1.78, "PBEsol": 1.73, "RPBE": 1.53, "optB86b-vdW": 1.64}, "migration barrier in all three dimensions (an upper bound), eV": {"r²SCAN": 1.94, "PBEsol": 1.9, "RPBE": 1.66, "optB86b-vdW": 1.81}, "agreement": "r²SCAN, PBEsol, RPBE and optB86b-vdW put the migration barrier from 1.33 to 1.58 eV, a spread of 16% of r²SCAN's value."}, "rates": {"about": "Each is log₁₀ of a rate in s⁻¹, as ν exp(−E/kT) with that functional's energy. ν is 4.1 THz, the frequency in a sine-shaped well of the limiting hop's r²SCAN height, length and mass. That leaves out the entropy and the number of equivalent hops, which can add two or more decades, and an error of 0.1 eV is 0.75 decades at 400 °C.", "one pair's passages over the highest saddle": {"100 °C": {"r²SCAN": -8.3, "PBEsol": -8.7, "RPBE": -5.4, "optB86b-vdW": -6.7}, "400 °C": {"r²SCAN": 1.0, "PBEsol": 0.8, "RPBE": 2.6, "optB86b-vdW": 1.9}, "800 °C": {"r²SCAN": 5.3, "PBEsol": 5.2, "RPBE": 6.3, "optB86b-vdW": 5.9}}}, "the lowest form, in r²SCAN": {"form": "The guest is on a site of Ni, 0.1 Å from its centre. Empty site: Ni (4.0 Å from the guest).", "guest's nearest atoms' distances, Å": {"Si": [2.56, 2.6, 2.6, 2.63, 2.71, 3.26], "Ni": [2.6, 2.6, 2.6, 2.64, 2.65, 2.67, 2.69, 2.76, 3.2]}, "guest's Bader charge, e": 0.75, "guest's Bader volume, Å³": 6.1, "guest's moment, μB": 0.0, "relaxation volume, Å³": 3.5, "atoms around the guest (x y z from it, Å)": "Si -1.43 2.03 -0.63; Si 1.30 -1.82 1.32; Ni 1.63 -1.75 -1.02; Ni -2.52 0.10 0.61; Si 1.05 0.09 -2.38; Ni 0.70 0.08 2.51; Si -1.77 -1.82 -0.70; Ni 2.55 0.08 0.68; Ni -1.08 -1.79 1.62; Ni 1.56 1.92 -1.01; Ni -1.97 0.15 -1.83; Si 1.31 1.97 1.32; Ni -1.02 1.96 1.65; Ni -0.41 -1.68 -2.69; Si -1.57 0.08 2.85; Ni -0.39 1.89 -2.75; Ni 0.00 -3.43 -0.06"}, "the highest saddle, in r²SCAN": {"on a hop in which": "an atom of Ni moves 2.65 Å", "that atom's nearest atoms' distances, Å": {"Si": [2.18, 2.2, 2.22], "Ni": [2.52, 2.56, 2.62, 2.8]}, "guest's nearest atoms' distances, Å": {"Si": [2.53, 2.54, 2.62, 2.63, 2.63, 3.22], "Ni": [2.54, 2.55, 2.59, 2.59, 2.62, 2.66, 2.71, 2.71]}, "guest's Bader charge, e": 0.74, "guest's Bader volume, Å³": 6.0, "guest's moment, μB": 0.0, "relaxation volume, Å³": 7.6, "atoms around the guest (x y z from it, Å)": "Si -1.58 -1.90 -0.53; Si -1.49 1.91 -0.75; Ni 0.69 0.02 2.45; Ni 2.49 0.02 0.59; Ni 1.44 1.85 -1.09; Ni 1.48 -1.82 -1.11; Si 1.28 -1.90 1.26; Ni -2.56 0.02 0.55; Si 0.86 -0.04 -2.48; Si 1.26 1.94 1.26; Ni -1.09 1.87 1.54; Ni -1.91 -0.08 -1.92; Ni -1.08 -1.87 1.64; Si -1.60 0.02 2.79; Ni -0.47 1.77 -2.87"}, "path": {"about": "Energies here are r²SCAN's with the quicker settings, over form A, which is the lowest with the final ones. These hops can be repeated without end, and each round advances the guest by 2.47 Å along [1 0 0] on average.", "forms": {"A": {"energy, eV": 0.0, "form": "The guest is on a site of Ni, 0.1 Å from its centre. Empty site: Ni (4.0 Å from the guest)."}, "B": {"energy, eV": 0.14, "form": "The guest is on a site of Ni, 0.1 Å from its centre. Empty site: Ni (4.4 Å from the guest)."}, "C": {"energy, eV": 0.59, "form": "The guest is on a site of Ni, 0.12 Å from its centre. Empty site: Ni (3.6 Å from the guest)."}, "D": {"energy, eV": 0.37, "form": "The guest is on a site of Ni, 0.04 Å from its centre. Empty site: Ni (2.6 Å from the guest)."}, "E": {"energy, eV": 0.34, "form": "The guest is on a site of Ni, 0.14 Å from its centre. Empty site: Ni (2.4 Å from the guest)."}, "F": {"energy, eV": 0.46, "form": "The guest is on a site of Ni, 0.17 Å from its centre. Empty site: Ni (2.4 Å from the guest)."}, "G": {"energy, eV": 0.26, "form": "The guest is on a site of Ni, 0.03 Å from its centre. Empty site: Ni (4.6 Å from the guest)."}, "H": {"energy, eV": 0.3, "form": "The guest is on a site of Ni, 0.05 Å from its centre. Empty site: Ni (4.5 Å from the guest)."}, "I": {"energy, eV": 0.15, "form": "The guest is on a site of Ni, 0.22 Å from its centre. Empty site: Ni (2.3 Å from the guest)."}, "J": {"energy, eV": 0.43, "form": "The guest is on a site of Ni, 0.05 Å from its centre. Empty site: Ni (3.7 Å from the guest)."}, "K": {"energy, eV": 0.47, "form": "The guest is on a site of Ni, 0.16 Å from its centre. Empty site: Ni (2.5 Å from the guest)."}, "L": {"energy, eV": 0.3, "form": "The guest is on a site of Ni, 0.03 Å from its centre. Empty site: Ni (4.5 Å from the guest)."}}, "hops": [{"from": "B", "to": "C", "in which": "an atom of Ni moves 2.65 Å", "top, eV": 1.54}, {"from": "C", "to": "D", "in which": "an atom of Ni moves 2.44 Å", "top, eV": 1.39}, {"from": "D", "to": "E", "in which": "an atom of Ni moves 2.22 Å", "top, eV": 1.31}, {"from": "E", "to": "F", "in which": "the guest moves 2.24 Å", "top, eV": 1.19}, {"from": "F", "to": "G", "in which": "an atom of Ni moves 2.46 Å", "top, eV": 1.17}, {"from": "G", "to": "H", "in which": "an atom of Ni moves 2.58 Å", "top, eV": 1.4}, {"from": "H", "to": "I", "in which": "an atom of Ni moves 2.71 Å", "top, eV": 1.47}, {"from": "I", "to": "J", "in which": "an atom of Ni moves 2.45 Å", "top, eV": 1.0}, {"from": "J", "to": "K", "in which": "an atom of Ni moves 2.54 Å", "top, eV": 1.51}, {"from": "K", "to": "L", "in which": "an atom of Ni moves 2.53 Å", "top, eV": 1.39}, {"from": "L", "to": "B", "in which": "an atom of Ni moves 2.38 Å", "top, eV": 1.45}]}, "run_times": ["r²SCAN relaxation of the perfect supercell, in our DFT code (96 atoms): 31 s on 16 vCPUs (AMD EPYC).", "r²SCAN single points at the full cutoff, on the fine mesh with a search for lower electronic states, and on the coarse mesh, in our DFT code, 13 runs (95 to 96 atoms): 29 to 51 s each on one H100.", "single points in PBEsol, RPBE, optB86b-vdW, in our DFT code, 4 runs (95 to 96 atoms): 11 to 51 s each on one H100.", "relaxations of a reference crystal or molecule in each functional, in our DFT code, 8 runs (1 to 12 atoms): 6 to 52 s each on 8 vCPUs (AMD EPYC).", "a search for forms and paths with the learned potential PET-OMat-S 1.0, which only proposes structures (95 atoms): 596 s on 8 vCPUs (AMD EPYC).", "a stretch of the search for the lowest path, which is many r²SCAN relaxations and elastic bands, in our DFT code (95 atoms): 328 s on one H100.", "a search for single sites' forms with the learned potential PET-OMat-S 1.0, which only proposes structures, 2 runs (95 to 96 atoms): 71 to 501 s each on 4 vCPUs (AMD EPYC).", "r²SCAN relaxations of one site, in our DFT code, 2 runs (95 to 96 atoms): 78 to 171 s each on 8 vCPUs (AMD EPYC)."]}